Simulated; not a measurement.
{"capacitor": "A film of wurtzite Ga₀.₆₇Sc₀.₃₃N (0001), 8 cation planes thick, at the polar bulk's lattice, between W(110) electrodes", "model": "It's a periodic stack at 0 K, which starts as one domain with abrupt, coherent interfaces, though the search may move their outermost anions. One slab of the electrode joins the film's top to the next image's bottom, which shorts the capacitor. The cell's area is 85.2 Å², each plane has 9 of the film's cations, and the electrodes are strained onto it. The alloy is one ordered arrangement, with the same composition in every layer, and its rarer cations in zigzag chains of neighbours across the film, so its gap can differ from a random alloy's. Unless a change is named, the film starts stoichiometric, in whole bilayers. Polarisation is counted from the flat, layered form's, so it points to the metal-polar face.", "method": "Plane-wave PAW DFT in VASP 6.6.1 at 520 eV, with 2 irreducible k-points, Gaussian smearing of 0.15 eV and no spin. For each face the learned potential PET-MAD proposed structures, from a basin-hopping search of the registry and the outermost atoms' places, at one orientation of the electrode. Where it found several low ones, they were ranked by three DFT steps each, in a film of 6 cation planes whose middle was held as in the bulk. The whole stack's atoms and its third cell vector were then relaxed in r²SCAN+rVV10, with PET-MAD proposing the steps. Every other method is a single point on that structure. A barrier is the distance from the Fermi level to the film's band edge, extrapolated to its outermost cations along the straight line of the electrostatic potential at its middle's atoms, whose slope is the field. In a polar (001) fluorite that line is fitted with a tail from each face, which falls to 31% a plane, so its field is the one that the middle would have without the faces' distortions. r²SCAN+rVV10's edges are those of a crystal that repeats the film's middle, on a Γ-centred mesh and without spin–orbit coupling. Each other method's edges are those, moved by its difference from r²SCAN+rVV10 in the bulk. r²SCAN+rVV10, PBEsol, LDA and RPBE, whose gaps are too small, are each self-consistent in the whole stack. The values with HSE06's edges keep r²SCAN+rVV10's potential and Fermi level in the stack. The polarisation is the Berry phase of the crystal that repeats the middle, and the displacement field adds the electrons' response to the film's field, by PBEsol's optical permittivity. A layer's offset is null where it lacks a fifth or more of the bulk's anions. A contact is a pair within 1.2 times the sum of its covalent radii, and isn't a bond where anions lie between two metals.", "known_errors": "These ideal interfaces miss our marks against measured ones, which are rough, oxidised and full of defects. Our 52 barriers with HSE06's edges are a mean of 0.6 eV (28%) off, counting three that we couldn't calculate as wholly wrong, and their changes between electrodes 0.47 eV (94%), with 71% of signs right. In GaN the Fermi level always came out too near the valence band, by up to 1.2 eV. In our own tests, HSE06 in the whole stack differed from its edges alone by a mean of 0.15 eV, and by up to 0.7 (25%). An electrode twice as thick moved two stacks' barriers by up to 0.07 eV (3%), and Quantum ESPRESSO matched VASP's PBEsol barriers to a mean of 0.01 eV (under 1%). The barriers' changes on switching also miss our mark. Eight are a mean of 0.7 eV (130%) from measured ones, which is worse than guessing no change. SrRuO₃'s screening length on BaTiO₃ is 2.1 and 3.4 times two measured ones. An electrode twice as thick moved two stacks' changes by 0.05 eV (14 and 10%). Faces of nearly the same energy can have very different barriers, and the search can miss a lower one. Between HfO₂, Hf₀.₅Zr₀.₅O₂ and ZrO₂ on one electrode, beyond the usual shift between those films, 30% of the barriers differed by over 0.25 eV (14% of their mean), and the worst by 2.5 eV, which can reverse the change on switching. So such a difference may come from the face that was found, and not from the film or electrode.", "numerical_checks": "The relaxation took 8 DFT points, and left a largest force of 0.025 eV/Å. A single point with spin ended with no moment over 0.05 µB. A finer k-mesh moves PBEsol's barriers by up to 0.016 eV (0.5% of its gap), and the voltage across the film from 0.623 to 0.605 V (by 3%).", "doubts": ["Some of these results are doubtful; see the notes after them."], "the_film's_bulk": {"lattice": "stress-free", "atoms_in_its_cell": 12, "that_cell's_r²SCAN+rVV10_edges_A": [5.725, 5.725, 5.174], "angles_deg": [90.0, 90.0, 120.0], "gaps_eV": {"r²SCAN+rVV10": 3.49, "PBEsol": 3.05, "LDA": 3.09, "RPBE": 3.19, "HSE06": 4.32}, "the_polar_phase's_r²SCAN+rVV10_polarisation_across_the_film_uC_per_cm2": 114.9, "its_PBEsol_optical_permittivity": 6.32}, "the_electrodes": {"crystal": "bcc W", "face": "W(110)", "r²SCAN+rVV10_bulk_a_b_c_A": [3.153, 3.153, 3.153], "principal_strains_to_fit_the_film_percent": [4.8, -3.7], "atomic_planes": 5, "atoms_in_its_first_plane": {"W": 12}}, "on_switching": {"about": "The downward state is the upward one inverted. Each polarity has its own lowest interfaces, so these include any change in their bonding or registry, which a real electrode may not follow. The effective screening length is ε₀ times the barrier's change over the displacement field's, and is negative where that bonding outweighs the imperfect screening.", "either_electrode": {"electron_barrier_with_the_polarisation_pointing_away_less_towards_it_eV": {"r²SCAN+rVV10": -0.68, "PBEsol": -0.62, "LDA": -0.61, "RPBE": -0.64, "the_methods_agree_in_sign": "yes", "PBEsol_on_a_finer_k-mesh": -0.6}, "r²SCAN+rVV10_effective_screening_length_A": -0.025}}, "polarised_upwards": {"outcome": "It stays polar, with 102% of the bulk's polarisation across its middle.", "between_the_outermost_cation_planes_A": 18.19, "barriers_at_the_bottom_and_top_eV": {"HSE06's edges on r²SCAN+rVV10's line-up": {"for_electrons": [1.45, 2.13], "for_holes": [2.86, 2.18]}, "r²SCAN+rVV10": {"for_electrons": [1.12, 1.8], "for_holes": [2.35, 1.67]}, "PBEsol": {"for_electrons": [0.9, 1.53], "for_holes": [2.13, 1.51]}, "LDA": {"for_electrons": [0.96, 1.57], "for_holes": [2.12, 1.51]}, "RPBE": {"for_electrons": [0.99, 1.63], "for_holes": [2.18, 1.54]}, "PBEsol_on_a_finer_k-mesh": {"for_electrons": [0.92, 1.52], "for_holes": [2.12, 1.51]}}, "upward_field_in_the_film_MV_per_cm": {"r²SCAN+rVV10": 3.7, "PBEsol": 3.4, "LDA": 3.4, "RPBE": 3.5}, "r²SCAN+rVV10_in_the_middle": {"upward_polarisation_of_its_structure_at_no_field_uC_per_cm2": 117.8, "upward_displacement_field_uC_per_cm2": 119.9, "strain_across_the_film_percent": 0.3}, "r²SCAN+rVV10_cation_planes_from_the_bottom": {"height_A": [0.0, 2.59, 5.17, 7.77, 10.36, 12.96, 15.56, 18.19], "cations'_offset_above_their_layer's_anions_A": [0.85, 0.59, 0.59, 0.6, 0.6, 0.6, 0.6, 0.64], "that_offset_in_the_bulk_A": [0.58, 0.58, 0.58, 0.58, 0.58, 0.58, 0.58, 0.58], "states_at_the_Fermi_level_per_eV_and_cation": [0.059, 0.0046, 0.00069, 0.00012, 0.00021, 0.0019, 0.014, 0.069], "cations'_mean_Bader_charge_e": [1.43, 1.69, 1.7, 1.7, 1.7, 1.7, 1.69, 1.34]}, "r²SCAN+rVV10_interfaces": {"bottom": {"outermost_cations_to_the_electrode's_first_plane_A": 2.51, "that_plane's_buckling_A": 0.3, "outermost_non-metals'_heights_beyond_those_cations_A": {"N": [0.27, 0.27, 0.44, 0.68, 0.69, 0.77, 0.89, 1.06, 2.57]}, "contacts_from_the_film_to_the_electrode": [{"pair": "N–W", "per_nm2": 23.5, "shortest_and_mean_A": [1.95, 2.2]}, {"pair": "Ga–W", "per_nm2": 18.8, "shortest_and_mean_A": [2.65, 2.97]}, {"pair": "Sc–W", "per_nm2": 14.1, "shortest_and_mean_A": [2.74, 3.26]}], "this_face_has_reacted": "The electrode took 2 of the film's N in each cell, against 9 of its cations in a plane.", "Bader_charge_of_the_electrode's_nearer_half_e_per_nm2": 5.46, "outermost_non-metals'_mean_Bader_charges_e": {"N": -1.56}, "search": "PET-MAD relaxed 192 structures, and DFT tried 4. In J/m² over the chosen one they had 0.03, 0.16, 0.12, 0.00 in r²SCAN+rVV10, roughly, and -0.05, -0.02, -0.00, 0.00 on PET-MAD."}, "top": {"outermost_cations_to_the_electrode's_first_plane_A": 2.54, "that_plane's_buckling_A": 0.46, "outermost_non-metals'_heights_beyond_those_cations_A": {"N": [-0.77, -0.72, -0.69, -0.68, -0.67, -0.66, -0.64, -0.64, -0.25]}, "contacts_from_the_film_to_the_electrode": [{"pair": "N–W", "per_nm2": 1.2, "shortest_and_mean_A": [2.49, 2.49]}, {"pair": "Ga–W", "per_nm2": 18.8, "shortest_and_mean_A": [2.64, 2.94]}, {"pair": "Sc–W", "per_nm2": 16.4, "shortest_and_mean_A": [2.8, 3.51]}], "Bader_charge_of_the_electrode's_nearer_half_e_per_nm2": -0.81, "outermost_non-metals'_mean_Bader_charges_e": {"N": -1.65}, "search": "PET-MAD relaxed 192 structures, and DFT tried 4. In J/m² over the chosen one they had 0.02, 0.04, 0.02, 0.00 in r²SCAN+rVV10, roughly, and -0.06, -0.03, -0.02, 0.00 on PET-MAD."}}, "r²SCAN+rVV10_structure": {"formula": "Sc24N72Ga48W60", "cell_A": [[5.725, 0.0, 0.0], [-2.862, 14.874, 0.0], [0.672, -2.126, 32.086]], "only_these_atoms_are_printed": "those from 0.7 Å inside the outermost cations' planes to 3.7 Å outside", "atoms_x_y_z_A": "W 2.17 14.47 -2.66; W 1.52 4.35 -2.58; N 0.32 5.88 -2.57; W -1.02 7.34 -2.57; W 4.26 4.68 -2.57; W 0.18 9.54 -2.57; W 3.35 2.17 -2.50; W 2.13 7.07 -2.50; W 0.24 2.06 -2.47; W -0.77 14.62 -2.46; W -1.50 12.10 -2.43; W 1.12 12.08 -2.42; W 2.90 9.70 -2.35; N 1.37 10.44 -1.06; N 1.64 3.02 -0.89; N 1.82 13.30 -0.77; N 4.63 1.88 -0.69; N -0.66 8.22 -0.68; N 1.95 6.69 -0.44; N 2.02 0.03 -0.27; N -0.92 5.01 -0.27; Ga 2.90 11.69 -0.17; Ga -0.08 13.16 -0.12; Ga 3.06 8.25 -0.11; Sc 5.69 0.10 0.00; Sc 2.77 4.88 0.00; Sc -0.38 10.18 0.04; Ga -0.10 3.35 0.11; Ga 2.83 1.69 0.11; Ga 0.13 6.65 0.14; N 0.07 13.11 17.50; N 0.12 3.15 17.52; N -0.11 9.94 17.53; N 2.90 11.68 17.53; N 2.81 14.84 17.55; N 0.15 6.77 17.55; N 2.83 4.97 17.95; Sc 2.00 0.03 18.02; Sc -0.77 4.96 18.08; Sc 1.93 9.90 18.09; Ga -0.98 11.58 18.22; Ga 4.79 1.60 18.23; Ga -0.93 8.29 18.24; Ga 1.89 13.24 18.25; Ga 1.93 3.19 18.28; Ga 1.97 6.73 18.32; W 2.78 4.94 20.43; W -0.96 9.93 20.64; W 0.01 12.45 20.69; W 3.71 7.51 20.72; W 2.88 12.35 20.73; W 0.85 7.48 20.74; W 3.81 0.08 20.75; W 4.74 2.54 20.77; W 0.90 0.06 20.79; W 1.85 2.50 20.82; W -0.10 4.98 20.87; W 1.87 9.93 20.89"}}, "notes_on_the_results": {"doubts": ["In this stack, the bottom face reacted in the search and isn't abrupt, as the electrode took 2 of the film's N in each cell, against 9 of its cations in a plane."]}, "run_times": ["r²SCAN+rVV10 relaxation of the film's bulk crystal in VASP (12 atoms): 2,626 s on 32 vCPUs (AMD EPYC).", "r²SCAN+rVV10, PBEsol, LDA, RPBE, TASK band edges of the film's bulk crystal in VASP (12 atoms): 239 s on 32 vCPUs (AMD EPYC).", "HSE06 band edges of the film's bulk crystal in VASP (12 atoms): 3,749 s on 32 vCPUs (AMD EPYC).", "r²SCAN+rVV10 Berry phases and PBEsol optical permittivity of the film's bulk crystal in VASP (12 atoms): 886 s on 32 vCPUs (AMD EPYC).", "r²SCAN+rVV10 relaxation of an electrode's bulk crystal in VASP (2 atoms): 181 s on 16 vCPUs (AMD EPYC).", "search for an interface's structure with the learned potential PET-MAD, 2 runs (132 atoms): 571 to 661 s each on 32 vCPUs (AMD EPYC).", "first relaxation of a capacitor with the learned potential PET-MAD, 8 runs (168 to 204 atoms): 19 to 33 s each on 8 vCPUs (AMD EPYC).", "r²SCAN+rVV10 relaxation of a capacitor in VASP, with steps from PET-MAD, 8 runs (168 to 204 atoms): 2,569 to 6,896 s each on 32 vCPUs (AMD EPYC, Intel Xeon).", "r²SCAN+rVV10 single point of a capacitor in VASP, with Bader charges by critic2 (204 atoms): 2,025 s on 32 vCPUs (AMD EPYC).", "PBEsol, LDA, RPBE single points of a capacitor in VASP (204 atoms): 1,626 s on 32 vCPUs (Intel Xeon).", "PBEsol single point of a capacitor in VASP (204 atoms): 3,773 s on 32 vCPUs (AMD EPYC).", "r²SCAN+rVV10 single point of a capacitor with spin in VASP (204 atoms): 3,983 s on 32 vCPUs (AMD EPYC).", "r²SCAN+rVV10 band edges and Berry phase of a crystal that repeats the film's middle in VASP (12 atoms): 94 s on 32 vCPUs (Intel Xeon)."]}